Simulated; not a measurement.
{"film": "RhSi", "face": "MnP-type RhSi(011)", "precursor": "Rh(acac)(CO)2", "co_reactants": ["SiH4"], "abbreviations": {"Hacac": "acetylacetone (enol), C5H8O2", "acac": "acetylacetonate, C5H7O2"}, "about": "A calculated cycle of thermal atomic layer deposition (ALD), in growth on one face of the film itself, so it says nothing of nucleation on another material. Its values are calculated, and use a measurement only where they say so. The precursor and the process may never have been tried, and volatility wasn't calculated. * marks an adsorbed species, (g) a gas and (s) a solid. Formulas show which atoms are joined, and no multiple bonds.", "caveat": "In rev-vdW-DF2's tests of this slab with Cl, CO and an adatom, a finer k-mesh than the energies' moved an energy of adsorption by up to 0.02 eV (1.2%), and more held layers by 0.05 eV (3.8%), where the percentages are of those energies' mean size. The film is taken to be this form of the crystal, though it may grow in another, or be amorphous.", "series": ["Thermal ALD on MnP-type RhSi(011) with SiH4, in which the metal's precursor changes", "Thermal ALD on MnP-type RhSi(011) from Rh(acac)(CO)2, in which the co-reactant changes", "Thermal ALD from Rh(acac)(CO)2 and SiH4, in which the film or its face changes"], "conditions": "Rh(acac)(CO)2 at 10 Pa for 2 s, then SiH4 at 100 Pa for 10 s, each followed by 5 s in vacuum.", "method": {"slab": "The slab was cut from the crystal at rev-vdW-DF2's lattice (a = 5.570, b = 3.107, c = 6.393 Å), and is 7.0 Å thick, with its lowest 50% of atoms held and Si outermost. In rev-vdW-DF2 it had the lowest surface energy of 38 endings of 9 low-index faces that aren't polar, each in its smallest cell, at chemical potentials midway between those of the film's equilibria with its two neighbouring solids.", "dft": "Plane-wave PAW DFT in our DFT code. Each adsorbed fragment and each step was calculated alone on a slab about 11 to 14 Å wide. Learned potentials proposed poses and paths, and rev-vdW-DF2 gave the structures and the adsorbates' harmonic vibrations. r²SCAN+rVV10, optB88-vdW and RPBE are single points on those. optB88-vdW is close kin to rev-vdW-DF2, so their agreement shows little. RPBE has no dispersion, and can leave a molecule unbound on those structures, which acts as a false barrier to its landing, so its kinetics means little for bulky precursors.", "network": "The steps were listed by rule: the loss of each ligand, the scissions of small fragments, chosen transfers of H and of ligands, and the ways to volatile products. A step outside that list may be faster. A metal complex or silane that any of our cycles doses is taken only in the pose in which it lands, even where a step makes it on the face. Some have a form that is lower by 0.2 to about 2 eV, so such a step can be far too slow. A larger ligand breaks down only by the one or two routes that a rough search with the learned potential PET-MAD found easiest, and takes H in one order. That choice matters: for one Ru precursor, adding other cycles' carbon fragments cut the growth 7 to 600 times, and the precursor's own deposition thousands of times.", "rates": "Harmonic transition-state theory, on the adsorbates' own modes less a saddle's lowest, with those under 50 cm⁻¹ raised to that, and ideal gases with their full entropy. There's no tunnelling, and equivalent paths count once. Diffusion and a molecule's landing in its adsorbed state are assumed to have no barrier. An atom joins or leaves a solid, with no barrier, as a bare adatom. On a flat face a lone one usually lies well above the solid, so the last ligand may leave more easily at a real step or island. A metal atom can also do so with one of the face's O, as at a kink, and in a further run with one halogen. Either can give etching, which may or may not be real. Where DFT's layers of a compound film's own elements, or of Al or Zn, gather into islands, atoms also pass straight between those and the solids, which can speed etching as well as growth, though a step's values are a lone adatom's. Other atoms first have to leave theirs.", "simulation": "Our own mean-field rate equations, with 15 sites a nm² and nothing fitted to measurements, ran from the clean face for up to 100 cycles. Residues can go on building up for thousands, so even a growth that isn't marked as still changing may later fall, or stop. By-products never return, one with a metal, Si or B but no C or H leaves no faster than its vapour pressure in that functional allows (where it isn't also a reactant, and the calculated solids and 100 Pa of O2 can make it up; RPBE's is often many powers of ten above the others', and can give false etching), and the face keeps its structure. In a cycle, residues stay on top and block the face, and a solid that their chemical potentials favour is only noted. The precursor was also run by itself, on the steps that all its cycles on this face share, and once more with its metal's carbides, nitrides, oxides and phosphides free to grow and one atomic layer of the film within reach. Any carbon of its own can also become graphite, with no barrier, in a third such run, and in no other. In those three its own O, and its N except on a nitride, are crowded as its other fragments are. No other solid has a surface of its own, so the model can miss the growth of an oxide that ends a real window. The cycles ended sooner only where they repeated exactly, or were very slow to integrate. Any others are marked as still changing if their deposit varied by over 5% plus 0.005 atoms a nm² in the last 30, unless they swing. A swing's mean can depend on the time steps. The metal and each calculated compound of the film's two elements can grow, with no barrier to nucleation or to mixing, though a bare metal atom reaches a compound only through its pure solid, and one atomic layer of the earlier film can react in each cycle, or in the whole of a reactant's run by itself. Many windows rest on that depth. Si or B that nothing takes up stays adsorbed, so its dose limits itself by assumption. Bare foreign adatoms that are under 1e-20 a site name no solid, unless the face also holds islands of them, or bare carbon chains.", "crowding": "A fragment's binding weakens as in DFT's layers of it, or of one with the same two or more atoms other than H, and steeply beyond the densest, which a small cell can make too sharp for a large ligand. Any other, and NH3, is raised by the layer's spreading pressure times its van der Waals footprint, and if it's volatile by at most its binding. Any attraction in DFT's layers is left out, unless single atoms gather into islands. A gas with a calculated vapour pressure counts as volatile above 1e-4 Pa, a sharp switch that can itself start or stop the growth. Only this cycle's own layers lend their curves, so another cycle on this face may crowd the same fragment differently. A molecule that may lie on top of the layer takes almost no room, so one that evaporates slowly can pile up past a layer. A metal complex's saddle is raised as its reactants are, and any other by the mean of its two sides. There are no hydrogen bonds between unlike species, so NH3 and H2O are hindered too much. In 5678 of our rev-vdW-DF2 calculations of a fragment or a saddle in a layer of another, made after this rule was chosen, the mean rise was 0.52 eV, and 0.80 eV by this rule, whose mean error was 0.50 eV (77% of the rises' mean size). 40% of those layers were of O, CO, Cl or F, and 75% on pure metals. A full layer can jam, since a step's products need their whole size in it, which can give a false lack of growth. Growth can be very sensitive to those sizes: making one residue 7% smaller cut one cycle's a hundredfold, and giving fragments that differ only in H their own sizes, in place of one, moved some onsets by over 200 K, in several functionals alike. The model also assumes that H crowds only H, that bare metal atoms crowd only each other, that a co-reactant's own O, N, halogen, Si, B, Al or Zn species crowd only each other (but for O beside a halide or oxide precursor), and that all the rest crowd each other. In DFT's layers those groups do crowd each other. The assumption stands in for a real layer's defects and for reactions on top of it, so the groups' amounts can add up to more than a real face holds. One further run has a single group. Where a layer was calculated in two cells, and its lone fragment binds more strongly in the wider one than in the narrower, that gain is left out, as is any smaller repulsion."}, "checks_against_measurements": ["This model missed our pass mark against published processes (70% of each outcome right, and temperatures within 50 K, better than guessing their median and 75% in order). So did an earlier version, whose cases guided its changes. It ran at its own doses, on flat faces, and is fitted to no case, but wasn't built blind to any. Growth counted, self-limited or not, at any temperature that the paper tried, unless one foreign solid stayed favoured. The figures are rev-vdW-DF2's. Its new cases are too few for a pass. Of 6 processes that grew the metal, it grew it in 3, but all of those are just old cases with one more dose. In 6 that grew an oxide or a nitride, it grew no metal, but nothing else either. For 7 precursors, its temperatures of decomposition were a mean 219 K from the published ones (42% of the absolute temperature; +162 K with its sign), or 120 K (23%; +40 K) if their carbon can become graphite, against 85 K for guessing their median. Many of the published ones are only upper bounds, and one is disputed. On the old cases, which are no test of the changes, it grew the metal in 19 of the 24 that did (RPBE in 4, and rev-vdW-DF2 in 2 if every adsorbate crowds every other), and wrongly in 3 of the 11 that didn't. It was off by 78 K (16%; +58 K) in 18 lowest reported temperatures of growth, against 47 K for guessing, and by 267 K (50%; +255 K) in 8 of decomposition, or 126 K (24%; +37 K) with graphite, against 86 K. Temperatures outside 50 to 650 °C count as those ends, and without graphite 9 of the 15 precursors didn't decompose below 650 °C. Most of the processes that grew the metal burn the ligands of Ru, Rh or Ir, and none confirms the model's growth from a chloride, or of a silicide or an aluminide.", "Against the tabulated enthalpies of 26 whole reactions of 12 precursors (halides, carbonyls and RuO₄), for each molecule of precursor, the mean absolute error was 1.57 eV (47% of the mean size) in rev-vdW-DF2, 1.59 (47%) in r²SCAN+rVV10, 1.94 (57%) in optB88-vdW and 1.76 (52%) in RPBE. Every one was too far uphill in every method, so the methods' spread doesn't show this error. VASP repeated three of them in all but RPBE, and was a further 0.05 to 0.36 eV uphill (2% to 13% of the error). In rev-vdW-DF2, 93 differences between them of over 0.3 eV (5.1 on average) were 15% off, and 95% had the right sign. So rev-vdW-DF2 missed our pass mark (0.5 eV and 15%). For 3 that burn two precursors' ligands, the mean absolute error was 5.53 eV (8.9% of the mean size) in rev-vdW-DF2, 4.46 (7.1%) in r²SCAN+rVV10, 5.67 (9.1%) in optB88-vdW and 4.88 (7.8%) in RPBE. So rev-vdW-DF2 missed our pass mark (the same).", "Against 15 barriers of small molecules on Ru, Rh, Ir and NiAl, derived from measurements (three are those of functionals that match molecular beams, one of them RPBE), the mean absolute error was 0.41 eV (46% of the mean size) in rev-vdW-DF2, 0.50 (55%) in r²SCAN+rVV10, 0.35 (39%) in optB88-vdW and 0.16 (18%) in RPBE. On average rev-vdW-DF2 put the 7 from the gas 0.56 eV (77%) too low, the 5 splittings on the surface 0.29 eV (31%) too low and the 3 recombinations 0.28 eV (22%) too high. In rev-vdW-DF2, 29 differences between them of over 0.2 eV (0.87 on average) were 58% off, and 86% had the right sign. So rev-vdW-DF2 missed our pass mark (0.2 eV and 25%, with differences under 50% off and 85% right in sign). RPBE met it. Trends between faces are barely tested. No measured case had a halogen, a precursor or a large ligand, or was on Mo or a silicide.", "Against 9 binding energies of H, O and small molecules on Ru, Rh and Ir, derived from measurements, the mean absolute error was 0.33 eV (29% of the mean size) in rev-vdW-DF2, 0.49 (43%) in r²SCAN+rVV10, 0.33 (29%) in optB88-vdW and 0.29 (25%) in RPBE. In rev-vdW-DF2, all of them were too strong. RPBE's error is mostly that of NH₃ and two alkanes, which it binds too weakly or not at all. In rev-vdW-DF2, 7 differences between them of over 0.2 eV (0.61 on average) were 25% off, and 100% had the right sign. So rev-vdW-DF2 missed our pass mark (0.2 eV and 25%, with differences under 50% off and 85% right in sign). Trends between faces are barely tested. No measured case had a halogen, a precursor or a large ligand, or was on Mo or a compound."], "this_network": {"fragments": 63, "steps": {"with a saddle": 89, "with an estimated top": 2}, "layers": 15}, "how_steps_are_given": "Each functional's list is the reaction energy and the barrier (electronic, in eV), and log10 of the rate constant per second at 200, 300 and 400 °C. All are for the bare face, and count from reactants that lie apart, so crowding changes them. A rate is the constant times each reactant's coverage, and a landing's is for one site at its dose's pressure. The bonds and the prefactor are rev-vdW-DF2's, and the prefactor goes with the electronic barrier at 300 °C. The lists of fastest steps rank only scissions, chosen transfers and desorption, and not additions or most other reverse steps, which may be faster.", "cycle": {"simulation": "rev-vdW-DF2's at 400 °C", "outcome": "self-limited growth, with solid SiO2 favoured", "its mean cycle's balance for each Rh atom, to two figures, without traces but with side reactions, which an endless supply of gas can make huge": "Rh(acac)(CO)2(g) + 1.3 SiH4(g) → 0.33 Rh3Si4(s) + 0.84 CH3CCH(g) + CH2CO(g) + 0.14 CO2(g) + 0.16 C2H2(g) + 2 CO(g) + 2.6 H2(g) + 0.7 H2O(g)", "route": "One closed route along that cycle's net flows, for one unit of Rh3Si4. Others run beside it, so its net reaction needn't be the balance.", "net": {"reaction": "3 Rh(acac)(CO)2(g) + 4 SiH4(g) → Rh3Si4(s) + 3 CH3CCH(g) + 3 CH2CO(g) + 6 CO(g) + 13/2 H2(g) + 3 H2O(g)", "electronic energy, and free energy at 200, 300 and 400 °C with each gas at 1 bar, in eV": {"rev-vdW-DF2": [7.76, -3.09, -5.14, -7.19], "r²SCAN+rVV10": [8.4, -2.45, -4.5, -6.55], "optB88-vdW": [8.36, -2.49, -4.54, -6.59], "RPBE": [7.03, -3.81, -5.87, -7.92]}, "agreement": "The functionals agree on the sign at 300 °C, where they differ by up to 1.37 eV, or 27% of its mean size.", "by_other_methods": {"about": "Enthalpy at 298 K, partly from measurement. The gases and the solid's free atoms are in each method, in Gaussians, with rev-vdW-DF2's vibrations. The atoms condense by their elements' measured enthalpies of sublimation (CRC Handbook, 2000), and a compound forms from its elements in rev-vdW-DF2. It has no spin–orbit coupling, whose lowering of a heavy atom would put deposition further downhill. No rate or simulation uses it. Against the tabulated enthalpies of 12 reductions of gaseous halides and oxides by H₂, the mean absolute error was 0.46 eV (20% of the mean size) in ωB97M-V, 0.55 (23%) in ωB97M(2) and 0.35 (15%) in CCSD(T). So ωB97M-V missed our pass mark (0.5 eV and 15%). On the 26 reactions by which the slabs' methods were checked, the mean absolute error was 0.72 eV (21% of the mean size) in ωB97M-V, 0.85 (25%) in ωB97M(2) and 0.32 (9.4%) in CCSD(T). On the 3 that burn ligands, the mean absolute error was 1.68 eV (2.7% of the mean size) in ωB97M-V, 1.68 (2.7%) in ωB97M(2) and 0.32 (2.1%) in CCSD(T) (on the 1 that gave a value). No scored case had Rh or Ir.", "enthalpy_at_25_°C_eV": {"CCSD(T)": 3.83, "ωB97M-V": 3.38, "ωB97M(2)": 5.05}}}, "doses": [{"dose": "Rh(acac)(CO)2", "sum": "3 Rh(acac)(CO)2(g) + 4 Si* → Rh3Si4(s) + 3 CH3C(CH)O* + 3 CH2CO(g) + 6 CO(g) + 3/2 H2(g)", "steps": [{"step": "Rh(acac)(CO)2(g) → Rh(acac)(CO)2*", "times": "3", "rev-vdW-DF2": [-2.92, 0.0, 3.7, 3.7, 3.6], "r²SCAN+rVV10": [-3.29, 0.0, 3.7, 3.7, 3.6], "optB88-vdW": [-2.93, 0.0, 3.7, 3.7, 3.6], "RPBE": [-0.91, 0.0, 3.7, 3.7, 3.6]}, {"step": "Rh(acac)(CO)2* → Rh(CO)2* + acac*", "times": "3", "rev-vdW-DF2": [-0.92, 0.1, 11.7, 11.9, 12.0], "r²SCAN+rVV10": [-0.94, 0.17, 10.9, 11.3, 11.5], "optB88-vdW": [-0.85, 0.05, 12.2, 12.3, 12.4], "RPBE": [-0.64, 0.0, 13.0, 13.0, 13.0], "bonds_at_the_saddle": "Rh–O 2.37 Å", "log10_prefactor": 12.8}, {"step": "acac* → CH3C(O)CHC(CH2)O* + H*", "times": "3", "rev-vdW-DF2": [-0.22, 0.57, 9.1, 10.0, 10.5], "r²SCAN+rVV10": [-0.25, 0.61, 8.7, 9.6, 10.2], "optB88-vdW": [-0.34, 0.51, 9.7, 10.4, 10.9], "RPBE": [-0.31, 0.51, 9.7, 10.4, 10.9], "bonds_at_the_saddle": "C–H 1.71 Å", "log10_prefactor": 14.9}, {"step": "CH3C(O)CHC(CH2)O* → CH3C(CH)O* + CH2CO*", "times": "3", "rev-vdW-DF2": [0.45, 1.24, -0.1, 2.2, 3.7], "r²SCAN+rVV10": [0.34, 1.3, -0.7, 1.6, 3.3], "optB88-vdW": [0.6, 1.35, -1.3, 1.2, 2.9], "RPBE": [0.26, 1.23, 0.1, 2.3, 3.8], "bonds_at_the_saddle": "C–C 2.13 Å", "log10_prefactor": 13.1}, {"step": "Rh(CO)2* → Rh(CO)* + CO*", "times": "3", "rev-vdW-DF2": [0.56, 0.96, 2.6, 4.3, 5.6], "r²SCAN+rVV10": [0.66, 1.05, 1.6, 3.5, 4.9], "optB88-vdW": [0.55, 0.87, 3.5, 5.1, 6.2], "RPBE": [0.63, 5.1, 6.4, 7.3], "bonds_at_the_saddle": "Rh–C 2.52 Å", "log10_prefactor": 12.8}, {"step": "CH2CO* → CH2CO(g)", "times": "3", "rev-vdW-DF2": [1.69, 1.69, 1.0, 4.0, 6.1], "r²SCAN+rVV10": [1.94, 1.94, -1.6, 1.8, 4.2], "optB88-vdW": [1.63, 1.63, 1.7, 4.6, 6.6], "RPBE": [0.87, 0.87, 9.8, 11.2, 12.3], "log10_prefactor": 18.9}, {"step": "Rh(CO)* → Rh* + CO*", "times": "3", "rev-vdW-DF2": [0.85, 1.24, -0.5, 1.8, 3.4], "r²SCAN+rVV10": [0.98, 1.32, -1.3, 1.1, 2.9], "optB88-vdW": [0.84, 1.16, 0.4, 2.5, 4.0], "RPBE": [0.93, 1.08, 1.3, 3.3, 4.7], "bonds_at_the_saddle": "Rh–C 2.69 Å", "log10_prefactor": 12.7}, {"step": "CO* → CO(g)", "times": "6", "rev-vdW-DF2": [1.28, 1.28, 3.1, 5.3, 6.8], "r²SCAN+rVV10": [1.32, 1.32, 2.7, 5.0, 6.5], "optB88-vdW": [1.23, 1.23, 3.6, 5.7, 7.2], "RPBE": [0.81, 0.81, 8.1, 9.4, 10.4], "log10_prefactor": 16.6}, {"step": "2 H* → H2*", "times": "3/2", "note": "Its top is the highest of several saddles.", "rev-vdW-DF2": [0.52, 0.73, 6.4, 7.7, 8.5], "r²SCAN+rVV10": [0.69, 0.84, 5.3, 6.7, 7.7], "optB88-vdW": [0.55, 0.88, 4.9, 6.4, 7.5], "RPBE": [0.46, 0.84, 5.3, 6.7, 7.7], "bonds_at_the_saddle": "H–H 1.30 Å", "log10_prefactor": 14.1}, {"step": "H2* → H2(g)", "times": "3/2", "rev-vdW-DF2": [0.05, 0.05, 11.7, 11.7, 11.6], "r²SCAN+rVV10": [0.05, 0.05, 11.7, 11.7, 11.6], "optB88-vdW": [0.07, 0.07, 11.6, 11.5, 11.5], "RPBE": [-0.01, 0.0, 12.4, 12.3, 12.1], "log10_prefactor": 12.2}, {"step": "Rh* → Rh(s)", "times": "3", "reaction_energy_eV": {"rev-vdW-DF2": -0.7, "r²SCAN+rVV10": -0.77, "optB88-vdW": -0.65, "RPBE": -0.54}}, {"step": "3/4 Rh(s) + Si* → 1/4 Rh3Si4(s)", "times": "4", "reaction_energy_eV": {"rev-vdW-DF2": -0.84, "r²SCAN+rVV10": -1.01, "optB88-vdW": -0.78, "RPBE": -0.84}}]}, {"dose": "SiH4", "sum": "3 CH3C(CH)O* + 4 SiH4(g) → 3 CH3CCH(g) + 5 H2(g) + 3 H2O(g) + 4 Si*", "steps": [{"step": "CH3C(CH)O* → CH3C(C)O* + H*", "times": "3", "rev-vdW-DF2": [0.83, 1.4, -0.4, 2.0, 3.7], "r²SCAN+rVV10": [0.82, 1.44, -0.8, 1.7, 3.4], "optB88-vdW": [0.81, 1.46, -1.0, 1.5, 3.3], "RPBE": [0.82, 1.51, -1.5, 1.1, 2.9], "bonds_at_the_saddle": "C–H 1.64 Å", "log10_prefactor": 14.3}, {"step": "CH3C(C)O* → CH3CC* + O*", "times": "3", "rev-vdW-DF2": [0.67, 1.56, -2.3, 0.6, 2.6], "r²SCAN+rVV10": [0.71, 1.67, -3.4, -0.4, 1.8], "optB88-vdW": [0.61, 1.42, -0.8, 1.8, 3.6], "RPBE": [0.74, 1.46, -1.2, 1.5, 3.3], "bonds_at_the_saddle": "C–O 2.23 Å", "log10_prefactor": 14.3}, {"step": "SiH4(g) → SiH4*", "times": "4", "rev-vdW-DF2": [-0.42, 0.0, 5.2, 5.1, 5.1], "r²SCAN+rVV10": [-0.51, 0.0, 5.2, 5.1, 5.1], "optB88-vdW": [-0.37, 0.0, 5.2, 5.1, 5.1], "RPBE": [0.14, 0.14, 1.1, 1.6, 1.9]}, {"step": "SiH4* → SiH3* + H*", "times": "4", "rev-vdW-DF2": [-1.01, 0.09, 12.1, 12.3, 12.4], "r²SCAN+rVV10": [-1.13, 0.12, 11.8, 12.0, 12.2], "optB88-vdW": [-0.97, 0.05, 12.5, 12.6, 12.7], "RPBE": [-0.95, 0.05, 12.5, 12.6, 12.7], "bonds_at_the_saddle": "Si–H 1.60 Å", "log10_prefactor": 13.1}, {"step": "SiH3* → SiH2* + H*", "times": "4", "rev-vdW-DF2": [-0.09, 0.2, 11.1, 11.4, 11.6], "r²SCAN+rVV10": [-0.11, 0.19, 11.1, 11.4, 11.7], "optB88-vdW": [-0.14, 0.19, 11.1, 11.4, 11.7], "RPBE": [-0.1, 0.2, 11.0, 11.4, 11.6], "bonds_at_the_saddle": "Si–H 1.99 Å", "log10_prefactor": 13.1}, {"step": "SiH2* → SiH* + H*", "times": "4", "rev-vdW-DF2": [0.03, 0.46, 8.1, 8.9, 9.5], "r²SCAN+rVV10": [0.0, 0.49, 7.8, 8.7, 9.3], "optB88-vdW": [0.04, 0.52, 7.4, 8.3, 9.0], "RPBE": [-0.13, 0.36, 9.2, 9.8, 10.2], "bonds_at_the_saddle": "Si–H 1.71 Å", "log10_prefactor": 12.9}, {"step": "SiH* → Si* + H*", "times": "4", "rev-vdW-DF2": [-0.23, 0.35, 9.7, 10.3, 10.7], "r²SCAN+rVV10": [-0.21, 0.38, 9.4, 10.1, 10.5], "optB88-vdW": [-0.28, 0.38, 9.4, 10.1, 10.5], "RPBE": [-0.21, 0.4, 9.1, 9.8, 10.3], "bonds_at_the_saddle": "Si–H 1.58 Å", "log10_prefactor": 13.4}, {"step": "CH3CC* + H* → CH3CCH*", "times": "3", "rev-vdW-DF2": [-0.6, 0.58, 7.1, 8.2, 8.9], "r²SCAN+rVV10": [-0.57, 0.63, 6.7, 7.8, 8.6], "optB88-vdW": [-0.63, 0.66, 6.3, 7.5, 8.3], "RPBE": [-0.59, 0.69, 6.0, 7.2, 8.1], "bonds_at_the_saddle": "C–H 1.60 Å", "log10_prefactor": 13.3}, {"step": "CH3CCH* → CH3CCH(g)", "times": "3", "rev-vdW-DF2": [2.09, 2.09, -3.6, 0.1, 2.7], "r²SCAN+rVV10": [2.29, 2.29, -5.8, -1.7, 1.2], "optB88-vdW": [2.06, 2.06, -3.3, 0.4, 2.9], "RPBE": [1.3, 1.3, 4.8, 7.1, 8.6], "log10_prefactor": 18.5}, {"step": "2 H* → H2*", "times": "5", "values": "as above"}, {"step": "H2* → H2(g)", "times": "5", "values": "as above"}, {"step": "H* + O* → OH*", "times": "3", "rev-vdW-DF2": [-1.08, 0.44, 9.0, 9.7, 10.2], "r²SCAN+rVV10": [-1.16, 0.5, 8.4, 9.2, 9.8], "optB88-vdW": [-1.0, 0.54, 7.9, 8.8, 9.5], "RPBE": [-1.16, 0.42, 9.2, 9.9, 10.4], "bonds_at_the_saddle": "O–H 1.62 Å", "log10_prefactor": 13.6}, {"step": "OH* + H* → H2O*", "times": "3", "rev-vdW-DF2": [0.85, 1.15, 1.0, 3.0, 4.5], "r²SCAN+rVV10": [0.95, 1.26, -0.2, 2.0, 3.6], "optB88-vdW": [0.98, 1.3, -0.6, 1.7, 3.3], "RPBE": [0.91, 1.28, -0.4, 1.9, 3.5], "bonds_at_the_saddle": "O–H 1.26 Å", "log10_prefactor": 13.1}, {"step": "H2O* → H2O(g)", "times": "3", "rev-vdW-DF2": [0.65, 0.65, 9.1, 10.1, 10.8], "r²SCAN+rVV10": [0.77, 0.77, 7.9, 9.1, 10.0], "optB88-vdW": [0.63, 0.63, 9.3, 10.3, 11.0], "RPBE": [0.27, 0.27, 13.0, 13.1, 13.1], "log10_prefactor": 15.9}]}]}, "competing_reactions": {"fastest_steps_of_each_reactant_and_ligand": {"Rh(acac)(CO)2*": [{"step": "Rh(acac)(CO)2* → Rh(CO)2* + acac*", "values": "as above"}, {"step": "Rh(acac)(CO)2* → Rh(CH3C(O)CHC(CH2)O)(CO)2* + H*", "rev-vdW-DF2": [-0.12, 0.38, 10.0, 10.5, 10.8], "r²SCAN+rVV10": [-0.19, 0.33, 10.5, 10.9, 11.2], "optB88-vdW": [-0.18, 0.33, 10.5, 10.9, 11.2], "RPBE": [-0.19, 0.32, 10.7, 11.0, 11.3], "bonds_at_the_saddle": "C–H 1.53 Å", "log10_prefactor": 13.8}, {"step": "Rh(acac)(CO)2* + H* → Rh(CO)2* + Hacac*", "note": "Its top isn't a converged saddle, but is held where a learned potential's was.", "rev-vdW-DF2": [-0.41, 6.6, 7.8, 8.7], "r²SCAN+rVV10": [-0.35, 0.8, 5.8, 7.1, 8.1], "optB88-vdW": [-0.39, 0.83, 5.4, 6.8, 7.8], "RPBE": [-0.5, 0.69, 6.9, 8.1, 8.9], "log10_prefactor": 14.2}, {"step": "Rh(acac)(CO)2* → Rh(acac)(CO)2(g)", "rev-vdW-DF2": [2.92, 2.92, -12.3, -6.9, -3.2], "r²SCAN+rVV10": [3.29, 3.29, -16.2, -10.2, -6.0], "optB88-vdW": [2.93, 2.93, -12.4, -7.0, -3.3], "RPBE": [0.91, 0.91, 9.1, 10.7, 11.8], "log10_prefactor": 18.7}], "SiH4*": [{"step": "SiH4* → SiH3* + H*", "values": "as above"}, {"step": "SiH4* → SiH4(g)", "rev-vdW-DF2": [0.42, 0.42, 11.1, 11.7, 12.1], "r²SCAN+rVV10": [0.51, 0.51, 10.1, 10.9, 11.5], "optB88-vdW": [0.37, 0.37, 11.6, 12.2, 12.5], "RPBE": [-0.14, 0.0, 13.0, 13.1, 13.1], "log10_prefactor": 15.4}], "acac*": [{"step": "acac* → CH3C(O)CHC(CH2)O* + H*", "values": "as above"}], "CO*": [{"step": "CO* → CO(g)", "values": "as above"}, {"step": "CO* → C* + O*", "rev-vdW-DF2": [1.58, 2.48, -13.8, -9.2, -6.0], "r²SCAN+rVV10": [1.52, 2.57, -14.7, -10.0, -6.7], "optB88-vdW": [1.5, 2.41, -13.0, -8.6, -5.5], "RPBE": [1.65, 2.48, -13.8, -9.2, -6.0], "bonds_at_the_saddle": "C–O 2.26 Å", "log10_prefactor": 12.6}]}, "the_precursor_alone": {"about": "One dose and purge of the precursor on the clean face at 400 °C, in rev-vdW-DF2's simulation.", "gases_given_off_less_taken_up_per_nm2": {"CO(g)": 13, "Rh(acac)(CO)2(g)": -6.3, "CH2CO(g)": 6.2, "H2(g)": 4.1, "CH3CCH(g)": 1.3, "CH3(g)": 0.03, "H2O(g)": 0.018}, "left_on_each_nm2": {"CH3C(CH)O*": 2.9, "CH3C(C)O*": 2.1, "O*": 1.3}, "one_of_its_routes": "3/2 RhSi(s) + Rh(acac)(CO)2(g) → 1/2 Rh5Si3(s) + CH3C(CH)O* + CH2CO(g) + 2 CO(g) + 1/2 H2(g)", "steps": [{"step": "Rh(acac)(CO)2(g) → Rh(acac)(CO)2*", "values": "as above"}, {"step": "Rh(acac)(CO)2* → Rh(CO)2* + acac*", "values": "as above"}, {"step": "acac* → CH3C(O)CHC(CH2)O* + H*", "values": "as above"}, {"step": "CH3C(O)CHC(CH2)O* → CH3C(CH)O* + CH2CO*", "values": "as above"}, {"step": "Rh(CO)2* → Rh(CO)* + CO*", "values": "as above"}, {"step": "CH2CO* → CH2CO(g)", "values": "as above"}, {"step": "Rh(CO)* → Rh* + CO*", "values": "as above"}, {"step": "CO* → CO(g)", "times": "2", "values": "as above"}, {"step": "2 H* → H2*", "times": "1/2", "values": "as above"}, {"step": "H2* → H2(g)", "times": "1/2", "values": "as above"}, {"step": "Rh* → Rh(s)", "values": "as above"}, {"step": "5/2 RhSi(s) → 1/2 Rh5Si3(s) + Si*", "times": "3/5", "reaction_energy_eV": {"rev-vdW-DF2": 0.69, "r²SCAN+rVV10": 0.85, "optB88-vdW": 0.67, "RPBE": 0.67}}, {"step": "3/4 Rh(s) + Si* → 1/4 Rh3Si4(s)", "times": "4/3", "values": "as above"}, {"step": "5/11 Rh3Si4(s) → 3/11 Rh5Si3(s) + Si*", "times": "11/15", "reaction_energy_eV": {"rev-vdW-DF2": 0.23, "r²SCAN+rVV10": 0.37, "optB88-vdW": 0.22, "RPBE": 0.23}}]}, "by_thermodynamics": {"about": "Each reactant's most favourable overall reaction by itself or with the film, whatever its rate, among the calculated solids and this network's gases, by rev-vdW-DF2's free energy at 300 °C.", "Rh(acac)(CO)2": {"reaction": "13/2 RhSi(s) + Rh(acac)(CO)2(g) → 3/2 Rh5Si3(s) + 2 SiO2(s) + 21/4 C(s) + 7/4 CH4(g)", "electronic energy, and free energy at 200, 300 and 400 °C with each gas at 1 bar, in eV": {"rev-vdW-DF2": [-10.67, -10.49, -10.44, -10.39], "r²SCAN+rVV10": [-11.58, -11.4, -11.36, -11.3], "optB88-vdW": [-11.12, -10.94, -10.9, -10.84], "RPBE": [-8.37, -8.19, -8.15, -8.1]}, "agreement": "The functionals agree on the sign at 300 °C, where they differ by up to 3.21 eV, or 31% of its mean size."}, "SiH4": {"reaction": "3 RhSi(s) + SiH4(g) → Rh3Si4(s) + 2 H2(g)", "electronic energy, and free energy at 200, 300 and 400 °C with each gas at 1 bar, in eV": {"rev-vdW-DF2": [-0.26, -0.77, -0.87, -0.97], "r²SCAN+rVV10": [-0.26, -0.77, -0.87, -0.97], "optB88-vdW": [-0.15, -0.66, -0.75, -0.85], "RPBE": [-0.06, -0.58, -0.67, -0.77]}, "agreement": "The functionals agree on the sign at 300 °C, where they differ by up to 0.20 eV, or 25% of its mean size."}}, "decomposition_in_the_gas": {"method": "Single points in Gaussian bases in our DFT code, on PBE0-D3(BJ) structures, for the single steps that a search with the learned potential OrbMol-v2 found likeliest. Saddles have transition-state theory's rates, and bonds that break without one a ceiling, from rejoining at every collision. The rates are for 10 Pa of the vapour in 100 Pa of N2, and are forward ones alone, so less is lost where the products rejoin. Surfaces, chains and routes of several steps aren't counted, and can be far faster. Against 5 measured rates of silanes' and aluminium alkyls' eliminations at high pressure, the rates were off by a mean factor of 18.1 in ωB97M-V, 19.8 in PBE0-D3(BJ) and 86.0 in r²SCAN-D4. As free-energy barriers, in ωB97M-V, 8 differences between them of over 0.2 eV (0.68 on average) were 29% off, and 100% had the right sign. So ωB97M-V missed our pass mark (tenfold, with differences under 50% off and 85% right in sign). No transition metal's rate was checked, nor the slowing at low pressure. These rates aren't in the simulation.", "Rh(acac)(CO)2": {"no_result": "It isn't given here."}, "SiH4": {"fastest_at_400_°C": "SiH4 → SiH2 + H2", "doubts": ["This molecule is one of the check's. At 837 °C and high pressure, ωB97M-V's rate for single molecules is 7.4 times too slow."], "log10 of the calculated channels' forward rate per second at 200, 300 and 400 °C": {"ωB97M-V": [-13.9, -9.4, -6.3], "PBE0-D3(BJ)": [-14.8, -10.2, -6.9], "r²SCAN-D4": [-15.2, -10.5, -7.2], "ωB97M(2)": [-14.9, -10.2, -7.0], "CCSD(T)": [-14.4, -9.8, -6.7]}}}}, "simulated_growth": {"about": "Simulated every 25 °C. Growth is the metal's atoms a nm² in the last cycle, and counts from 0.15. It's unlimited, as in chemical vapour deposition, if it's over 30 or if a dose of the precursor by itself still deposits over a quarter as much after 200 to 1,900 s of it, on the shared steps, which lack any traps or routes that this cycle's add. That deposit may then still be changing, by tenfold or more. What one reactant deposits otherwise is named at about that share, and etching is a net loss of the metal. Such rates assume an endless supply of gas. Self-limited growth needn't be saturated, since the cycle may clear the residues that stop a reactant by itself. A window is where growth is self-limited, the metal's share of the deposit is within 9 at.% of the film's, the precursor doesn't go on depositing with its residues, and no foreign solid is named. One is named only if it's favoured at the end of every dose (in unlimited growth, of the precursor's), among the elements and the incomplete set of compounds, nearly all binary, that were calculated. The face also has to hold over one atom a nm² of each of its foreign elements, even if only in whole ligands, so a solid may be favoured within a window too. Of several, the one that gains most for each of its atoms is named, though another may be more stable. Where the cycles swing, and no solid passes that test in all of them, one that passes it in over half of them is named. Here the precursor by itself gets up to 2,900 s, which end in up to 600 doses of 2 s. Wherever growth passed those tests as self-limited, up to five cycles were also run with the precursor's dose 100 times as long, and likewise with that of any co-reactant with Al or Zn. The precursor's part of a deposit is its metal, and that co-reactant's is all the rest. Unless that part was then under 4.5 atoms a nm², or under 7.5 times the usual growth, whole runs followed with the dose 10 and 100 times as long, and one that swings gives its mean. A rise from one length to the next is steep if each usual dose's length adds over 0.15 atoms a nm², and over a quarter of the usual growth. Growth doesn't count as self-limited where that part passes 45 atoms a nm² (80 for the precursor on a metal, with a co-reactant of Si or B, or with one of Al or Zn where the precursor alone deposits under 0.15) with or after a steep rise, even if it then levels off. Where the hundredfold dose gave under 45, but over 13.5 and over 22.5 times the usual growth, a dose 1,000 times as long was run too, which counts only if its own rise is steep. All those runs start from the clean face, which a longer dose can poison sooner, so a rise can be missed. The amounts are given up to 400 °C, and not for the further runs. All four functionals put every checked deposition from a halide, a carbonyl or RuO4 too far uphill, by about half of its enthalpy's mean size, so a lack of growth, or etching, may be false even where they agree.", "doubt": "At 550 to 650 °C in rev-vdW-DF2; 450 to 650 °C in RPBE the deposit's ratio of Si to Rh is over an eighth off 1, so some or all of it is another silicide or the metal, though it counts as RhSi. Any metal from the precursor by itself grows at this compound face's rates, though it would soon cover the face, so such growth may be false. As the precursor lands, a ligand already lets go of much of its hold on the metal, so its binding includes that, and its first barriers aren't those of the whole molecule. Whether a search finds such a form is partly chance, and can make similar precursors' binding differ by over 2 eV. The precursor's carbon has no sink in the model's main runs, so any that stays shuts the face, and limits the growth by assumption. A lack of deposition by the precursor alone, or a window's upper end, is therefore no sign that it's stable. In the other limit, if its carbon can also become graphite with no barrier, which may be too easy, the precursor alone first goes on depositing at 575 °C in rev-vdW-DF2. Only bare C atoms and chains become graphite, so any other fragments can jam the face, and delay that by over 100 K. At 400 °C in rev-vdW-DF2 the cycles don't settle, but swing, and their mean is given. Such swings need the model's uniform layer, and may not be real. Near or below the simulated amounts of O*, DFT's layers rebuild the face or react, so their saturation is unsure, and a real face may go on reacting.", "rev-vdW-DF2": {"°C": [100, 150, 200, 250, 300, 350, 400], "Rh in a cycle": [0, 0, 0, 0, 0, 0, 2.8], "Si in a cycle": [0, 0.0056, 0, 0, 0, 0, 3.7], "Rh from the precursor alone, with no sink for its carbon": [0, 0, 0, 0, 0, 0, 0], "Rh from the precursor alone, if its residues can form solids, and its carbon graphite, with no barrier": [0, 0, 0, 0, 0, 0, 0], "still_changing_in_the_last_cycle": "150 °C", "earlier_cycles_that_did_grow_where_the_last_doesn't,_if_ten_or_more": {"175 °C": 14}, "where_the_layer_swings_from_cycle_to_cycle_so_that_the_last_ones'_mean_is_given": "400 °C", "C left in broken ligands by its first dose": [9.6, 8.8, 9.4, 19, 19, 18, 15], "at_350_°C_where_the_cycles_give_no_growth": {"left_on_each_nm2": {"Si*": 17, "CH3C(CH)O*": 5.7, "CH3C(C)O*": 0.088}}}, "r²SCAN+rVV10": {"°C": [100, 150, 200, 250, 300, 350, 400], "Rh in a cycle": [0, 0.012, 0, 0, 0, 0, 0.042], "Si in a cycle": [0, 0.017, 0, 0, 0, 0.0059, 0.056], "Rh from the precursor alone, with no sink for its carbon": [0, 0, 0, 0, 0, 0, 0], "Rh from the precursor alone, if its residues can form solids, and its carbon graphite, with no barrier": [0, 0, 0, 0, 0, 0, 0], "still_changing_in_the_last_cycle": "175 and 350 to 400 °C", "earlier_cycles_that_did_grow_where_the_last_doesn't,_if_ten_or_more": {"200 °C": 16, "375 °C": 42, "400 °C": 44}, "C left in broken ligands by its first dose": [9.7, 9.5, 7.4, 12, 18, 18, 9.8], "at_400_°C_where_the_cycles_give_no_growth": {"left_on_each_nm2": {"Si*": 16, "O*": 13, "CH3C(C)O*": 0.3, "CH3C(CH)O*": 0.085}, "most_limiting_step": "OH* + H* → H2O*, in the dose and purge of SiH4. Its barrier on the bare face is 1.26 eV. Made ten times faster both ways, it raises the growth a few cycles later from 0.036 to 0.22, the most of 21 tried that pile up no residue. Over the last 20 of 200 more cycles the mean growth is 2.4 with that haste, and 6.8e-05 without."}}, "optB88-vdW": {"°C": [100, 150, 200, 250, 300, 350, 400], "Rh in a cycle": [0.016, 0, 0, 0, 0, 0, 0], "Si in a cycle": [0.021, 0, 0, 0, 0, 0, 0], "Rh from the precursor alone, with no sink for its carbon": [0, 0, 0, 0, 0, 0, 0], "Rh from the precursor alone, if its residues can form solids, and its carbon graphite, with no barrier": [0, 0, 0, 0, 0, 0, 0], "still_changing_in_the_last_cycle": "125, 325 and 500 °C", "earlier_cycles_that_did_grow_where_the_last_doesn't,_if_ten_or_more": {"125 °C": 10, "375 °C": 15, "400 °C": 16}, "C left in broken ligands by its first dose": [9.9, 10, 19, 16, 19, 17, 0.63], "at_400_°C_where_the_cycles_give_no_growth": {"left_on_each_nm2": {"Si*": 17, "O*": 13, "CH3C(C)O*": 0.14, "CH3C(CH)O*": 0.067}}}, "RPBE": {"°C": [100, 150, 200, 250, 300, 350, 400], "Rh in a cycle": [0, 0, 0, 0.0058, 0.18, 1.1, 3.2], "Si in a cycle": [0, 0, 0, 0.0078, 0.25, 1.4, 4.3], "Rh from the precursor alone, with no sink for its carbon": [0, 0, 0, 0, 0, 0, 0], "Rh from the precursor alone, if its residues can form solids, and its carbon graphite, with no barrier": [0, 0, 0, 0, 0, 0, 0], "still_changing_in_the_last_cycle": "75 and 275 °C", "C left in broken ligands by its first dose": [3.4, 4.5, 12, 17, 16, 13, 4.5], "at_275_°C_where_the_cycles_give_no_growth": {"left_on_each_nm2": {"Si*": 13, "OH*": 4.9, "CH3C(CH)O*": 0.12}, "most_limiting_step": "OH* + H* → H2O*, in the dose and purge of SiH4. Its barrier on the bare face is 1.28 eV. Made ten times faster both ways, it raises the growth a few cycles later from 0.074 to 0.66, the most of 21 tried that pile up no residue. Over the last 20 of 200 more cycles the mean growth is 0.66 with that haste, and 0.075 without."}}, "rev-vdW-DF2, if every adsorbate crowds every other": {"50 to 75 °C": "no growth of RhSi", "100 °C": "no growth of RhSi, with solid SiO2 favoured", "125 °C": "no growth of RhSi, with solid C favoured", "150 to 375 °C": "no growth of RhSi, with solid SiO2 favoured", "400 °C": "no growth of RhSi, with solid SiC favoured", "425 to 650 °C": "no growth of RhSi"}}, "one_simulated_cycle": {"about": "The mean of the last 40 of the 100 cycles, which swing, of rev-vdW-DF2's simulation at 400 °C, on each nm². Only the largest amounts are given.", "doses": [{"dose": "Rh(acac)(CO)2", "gases_given_off_less_taken_up": {"CO(g)": 5.5, "Rh(acac)(CO)2(g)": -2.8, "CH2CO(g)": 2.6, "H2(g)": 1.4, "H2O(g)": 0.29, "C2H2(g)": 0.15, "CO2(g)": 0.074}, "left_after_its_purge": {"Si*": 12, "O*": 5.1, "CH3C(CH)O*": 2.2, "CH3C(C)O*": 1.3, "SiOC(CH3)(CHC(CH3)(O))*": 0.19}, "change_in_solids": {"Rh3Si4(s)": 0.8, "RhSi(s)": 0.36}}, {"dose": "SiH4", "gases_given_off_less_taken_up": {"H2(g)": 5.8, "SiH4(g)": -3.7, "CH3CCH(g)": 2.3, "H2O(g)": 1.6, "CO2(g)": 0.31, "C2H2(g)": 0.3, "CH2CO(g)": 0.19}, "left_after_its_purge": {"Si*": 15, "O*": 4.9, "CH3C(C)O*": 0.82, "OH*": 0.55, "C2*": 0.13, "CH3C(CH)O*": 0.073}, "change_in_solids": {"RhSi(s)": -0.36, "Rh3Si4(s)": 0.12}}]}, "simulated_window_up_to_400_°C": {"rev-vdW-DF2": "none", "r²SCAN+rVV10": "none", "optB88-vdW": "none", "RPBE": "none", "agreement": "No functional has one.", "rev-vdW-DF2, if every adsorbate crowds every other": "none", "self-limited growth, without the window's other conditions": {"rev-vdW-DF2": "375 to 400 °C", "r²SCAN+rVV10": "none", "optB88-vdW": "none", "RPBE": "300 to 400 °C"}}}